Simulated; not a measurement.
{"formula": "CaWO4", "space_group": "I4_1/a", "property": "the optical frequencies, with the atoms that move in each", "method": {"name": "lattice dynamics at Γ, starting from the crystal as relaxed in PBE+D3", "program": "our DFT code", "run_in": "PBE+D3", "as_run": ["Our DFT code calculated the vibrations at Γ by perturbation theory in PBE+D3, for the relaxed crystal."], "in_general": "The harmonic frequencies at the zone centre of the primitive cell are calculated in the ground state's own method and magnetic order, for a metal or an insulator. They leave out the longitudinal shift, anharmonicity and the rest of the zone, so they can't show that a crystal is stable. Against 15 or more crystals' measurements, r²SCAN's and HSE06's highest frequency was typically 2 or 3% off, more if soft. Our DFT code gives the force constants, or VASP the forces on displaced atoms, from which our own scripts take them. The scripts impose the crystal's symmetry and the acoustic sum rule, and find the modes."}, "notes": ["Our DFT code calculated the vibrations at Γ by perturbation theory in PBE+D3, for the relaxed crystal."], "values": {"lowest_optical_vibration_at_Γ_in_cm⁻¹": 82, "highest_vibration_at_Γ_without_the_longitudinal_shift_in_cm⁻¹": 899}, "structure": {"origin_choice": 2, "cell": {"a": 5.255, "c": 11.384}, "sites": [["Ca", "4a", 0, 0.25, 0.125], ["W", "4b", 0, 0.25, 0.625], ["O", "16f", 0.1531, 0.0072, 0.7111]], "relaxed_in": "PBE+D3", "starting_structure": "a measured one from the Crystallography Open Database"}, "notes_on_the_results": {"notes": ["Optical vibrations at Γ in cm⁻¹, each with the element that has the largest share of its kinetic energy: 82 (84% W), 115 (×2, 80% W), 139 (×2, 95% O), 169 (62% Ca), 186 (×2, 94% Ca), 192 (×2, 83% Ca), 207 (100% O), 213 (94% Ca), 230 (75% O), 263 (100% O), 266 (×2, 93% O), 294 (×2, 90% O), 320 (100% O), 322 (96% O), 388 (97% O), 393 (×2, 96% O), 423 (97% O), 429 (100% O), 766 (90% O), 775 (×2, 87% O), 781 (×2, 89% O), 820 (87% O), 895 (100% O), 899 (100% O). In a polar crystal these are the transverse frequencies.", "Each element's frequency in cm⁻¹, if one of its atoms moved in every primitive cell, all in step, with the other atoms held, as a root mean square over sites and directions: Ca 192, W 290 and O 515. The root mean square of all the frequencies at Γ, with the three acoustic ones as zero, is 444 cm⁻¹."]}, "run_times": {"this_calculation": ["Our DFT code, PBE+D3 DFPT Γ-point phonons with their ground state (12 atoms, 75 k-points): 30 s on 16 vCPUs (Intel Xeon)."]}}